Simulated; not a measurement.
{"material": "amorphous Ni₅₀Mo₃₂W₁₈", "nominal_atomic_percent": {"Mo": 32.0, "Ni": 50.0, "W": 18.0}, "how_its_cells_were_made": "The learned potential PET-MAD-S 1.6 cooled 6 melts of about 100 atoms (starting temperature 2000 to 2300 K) at 16 to 140 K/ps, with its pressure corrected to DFT's, to 45% of their starting temperature, and then to 300 K in a few ps. VASP, in r²SCAN at one k-point, without spin, then relaxed each glass's atoms and volume at 0 K. So fast a quench leaves more disorder than a real glass has, and the composition may really crystallise or unmix.", "cell": "Number 1 of 6. One cell's values scatter about the glass's.", "atoms_in_the_cell": {"Mo": 32, "Ni": 50, "W": 18}, "structure": {"method": "A learned potential's quench, relaxed in r²SCAN by VASP.", "cubic_cell_side_angstrom": 10.984, "positions_angstrom": {"Mo": [[5.55, 0.14, 1.73], [3.11, 0.97, 10.25], [1.57, 1.95, 1.41], [6.49, 5.99, 9.28], [8.49, 7.82, 9.86], [1.77, 6.56, 4.07], [7.37, 10.03, 10.43], [2.59, 2.3, 8.23], [7.91, 9.84, 7.78], [10.9, 3.5, 8.15], [4.25, 2.38, 1.39], [3.02, 8.75, 10.27], [6.49, 1.92, 3.38], [2.19, 3.95, 6.02], [1.21, 8.25, 1.45], [8.29, 3.02, 6.76], [10.62, 8.32, 3.48], [8.73, 9.32, 5.31], [3.49, 7.48, 2.16], [5.69, 8.44, 9.04], [2.49, 9.25, 4.15], [4.4, 4.59, 7.32], [1.63, 3.8, 3.54], [5.59, 9.56, 6.33], [3.41, 4.82, 1.97], [0.28, 1.42, 9.68], [4.24, 3.93, 9.97], [4.92, 0.21, 8.16], [9.21, 0.95, 5.58], [2.39, 6.24, 10.72], [7.76, 7.39, 6.98], [1.79, 3.7, 10.6]], "Ni": [[10.26, 1.19, 1.39], [8.59, 5.4, 10.64], [8.85, 1.16, 10.46], [10.38, 10.14, 7.11], [2.67, 0.85, 3.26], [0.59, 1.26, 7.0], [6.66, 0.98, 6.2], [0.78, 10.55, 2.47], [9.47, 10.55, 3.27], [7.04, 10.59, 4.06], [5.05, 9.31, 3.27], [8.99, 5.57, 8.29], [6.63, 5.77, 5.0], [6.66, 8.15, 4.65], [9.95, 10.18, 9.45], [7.93, 0.49, 1.6], [4.88, 6.23, 0.3], [5.81, 2.75, 8.15], [5.5, 8.52, 0.87], [10.61, 3.32, 5.43], [5.72, 6.85, 2.87], [3.96, 2.82, 3.89], [4.29, 7.68, 4.8], [1.08, 10.51, 0.04], [2.82, 10.75, 6.45], [9.45, 1.18, 8.08], [5.35, 6.93, 6.86], [7.19, 6.7, 1.0], [7.25, 1.02, 8.62], [8.95, 1.8, 3.32], [2.12, 1.69, 5.27], [8.05, 2.88, 1.24], [10.39, 3.49, 2.54], [6.37, 4.27, 0.18], [0.19, 8.31, 10.23], [0.28, 1.62, 3.7], [10.09, 7.32, 5.56], [8.84, 5.1, 1.87], [4.89, 10.36, 10.48], [3.5, 8.78, 7.63], [4.21, 1.97, 6.48], [6.89, 4.94, 7.19], [3.99, 6.6, 8.88], [1.11, 8.51, 6.27], [8.95, 5.3, 5.92], [10.51, 5.42, 4.09], [10.14, 7.91, 7.95], [9.63, 7.28, 1.11], [2.13, 4.98, 8.46], [1.58, 7.47, 8.49]], "W": [[0.27, 5.74, 6.88], [8.4, 6.76, 3.55], [9.77, 9.74, 0.9], [2.81, 6.68, 6.55], [10.26, 3.45, 0.06], [6.28, 1.77, 10.72], [10.92, 5.88, 9.79], [4.18, 5.27, 4.52], [4.62, 0.43, 4.65], [8.14, 3.37, 9.35], [7.58, 8.9, 2.25], [5.91, 3.33, 5.43], [0.55, 10.61, 5.0], [0.54, 5.68, 1.7], [8.33, 3.93, 4.03], [1.5, 10.15, 8.52], [3.16, 10.18, 1.52], [6.08, 4.44, 2.62]]}}, "density": {"method": "The volume that VASP's r²SCAN gave after the learned potential's quench.", "known_error": "Against 31 measured amorphous metals it was 3% high on average, and its root-mean-square error in a change was 9%.", "g_per_cm3": 11.7}, "resistivity": {"method": "Calculated by the Kubo–Greenwood formula, in r²SCAN without spin, by our plane-wave PAW DFT code, at 500 eV on a shifted 3×3×3 mesh. The formula's delta function is broadened to a half-width of 0.1 eV at 1/e of its height. The conductivity is averaged over the axes. The structure is VASP's relaxed one, with no thermal motion, so the temperature enters only by the Fermi function. Spin–orbit coupling, localisation beyond the cell, and a real sample's impurities, voids and surfaces are left out.", "known_error": "It narrowly missed our bar on 93 measured amorphous metals with under 40% of Mn, Fe and Co. It was about 10% low on average, and the root-mean-square error of the logarithm was 26% (32% among films), against 53% for one constant. By a split made afterwards, the 71 that are based on transition metals give 21% against 28%, with 83% of clearly different pairs in the right order, where our bar is 85%. All ten that measure over 300 µΩ cm came out at 0.4 to 0.7 of that. Only one of the 93 held nitrogen, and none was a boride or phosphide of an early transition metal.", "cautions": ["Some of these results are doubtful; see the notes after them."], "at_300_k_microohm_cm": 132.0, "at_other_broadenings_microohm_cm": {"0.05 eV": 137.0, "0.2 eV": 128.0, "0.4 eV": 121.0}, "notes_on_the_results": {"cautions": ["In this cell, the program found no broadening at which the conductivity is level at 300 K.", "Among the checked alloys that were calculated at 100 to 200 µΩ cm, one constant did as well as this method (22%), so a small difference from another such alloy may not be real."]}}, "density_of_states": {"method": "Our sums over the same levels, in r²SCAN without spin, by our plane-wave PAW DFT code, each broadened by exp(−x²/s²) with s = 0.15 eV, and counting both spins.", "known_error": "It wasn't checked against measurements. A measured Sommerfeld coefficient is larger than the bare one, by the electrons' coupling to vibrations and spins.", "at_the_fermi_level_per_ev_and_atom": 0.86}, "run_times": ["r²SCAN ground state and Kubo–Greenwood sums in our DFT code (100 atoms): 293 s on 16 vCPUs (AMD EPYC)."]}